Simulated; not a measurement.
{"material": "amorphous InGaZnO₄", "defect": "La in place of In", "method": "These results are calculated by density functional theory, in the hybrid HSE06 unless a key names another functional. The film is modelled by 6 periodic cells, with no surface, which were chosen from 8 for a low energy and a wide gap. First the learned potential PET-MAD-S 1.6 quenched them from the melt at about 60 K/ps, with springs to keep hot anions from pairing. r²SCAN then aged each by keeping whichever of over 100 local disturbances lowered it, and r²SCAN+rVV10 relaxed it to zero stress. Plain r²SCAN then relaxed its atoms once more. Each site is a random In atom of a cell. The film only relaxes about the defect, and isn't melted or annealed with it, so an impurity that was there during growth may be bonded otherwise. Our plane-wave PAW DFT code relaxed each charge at fixed volume and spin, first in r²SCAN (500 eV) from distorted starts and from the neighbouring charges' structures, and then in HSE06 (450 eV) from the best of those, at the k-point (¼, ¼, ¼), with Γ too for the band edges. Spin–orbit coupling and zero-point motion are left out. Charged cells have Kumagai and Oba's correction, and vertical levels that of Gake et al., both in our own code, with the film's dielectric constants from perturbation theory in r²SCAN, at Γ in one to three of its cells.", "known_error": "In our tests, mostly on vacancies, H and main-group guests in oxides and nitrides, a site's thermodynamic level in HSE06 moved by 0.05 eV in VASP at the same structures (root mean square), by 0.2 in a cell four times as large, and by 0.2 with 60% more starts, which moved a mean of six sites by 0.1. Most hardly moved, and a few by 1 eV or more. Those starts moved HSE06's vertical levels by 0.4 eV, and formation energies in both HSE06 and r²SCAN by 0.2, apart from two sites in Si₃N₄. Where we compared them, HSE06's gaps of such cells lay from about 1.5 eV under measured ones (SiO₂ and AlN) to about 1 over (Nb₂O₅), so whether a level near an edge is in a real film's gap isn't settled.", "check_against_measurements": "In HSE06, eleven vertical levels in amorphous oxides were 0.9 eV from measured absorption, photoemission and detrapping energies (root mean square), which misses our bar of 0.6, though an absorption also has the attraction that these leave out. The error in a change was 1.2 eV, against 2.1 for predicting none. HSE06's thermodynamic levels in two silicate glasses failed against redox potentials in melts: under 80% of pairs were in order, and changes were worse than predicting none. A melt compensates each charge and these cells don't, and the errors follow the defect's charge, by about 1 eV for each unit.", "definitions": "A level is the Fermi level at which two relaxed charges are equal in energy, whatever barrier lies between them. A vertical level keeps the atoms of its first charge, and has no attraction between electron and hole. Each method's edges are its own highest filled and lowest empty levels of the same cell with nothing added. They can be tail states, and they and the film's own traps can lie on the miscoordinated atoms that a fast quench leaves. U is the level at which a charge gains an electron less that at which it loses one. It is given only at sites where every carrier is on or beside the defect, and the spin on the La changes in both steps with no bond between anions made or broken, so its mean needn't be the difference of the mean levels. A carrier counts as spread if under about half of it lies in a sphere of 15 atoms' volume. So small a cell can't hold a shallow, hydrogen-like state. A state with no unpaired electron is spin-restricted. Each method has its own state of each charge, which is the lowest that it found, except that one with a spread carrier has to be 0.7 eV lower to count, and one with a carrier trapped elsewhere 0.5 eV. Charges that weren't tried can be lower, as the film itself can trap further carriers. A bond is any contact within 0.45 Å of the covalent radii's sum that no third atom bridges at over 80°. Formation energies have the Fermi level at the method's own valence edge, and exchange atoms with double hcp La and tetragonal In. They leave out what the glass itself gained, where undoing the defect shows a gain. If the La held all the change, its formal valence would be the charge plus 3. An atom's spin or share is that in its Voronoi cell.", "charges_tried": ["+1", "0", "−1"], "site": "2 of 6", "place_angstrom": [6.45, 4.66, 0.59], "bonds_of_the_In_that_was_there_in_r2scan": "O at 2.06, O at 2.07, O at 2.08, O at 2.19, O at 2.38 Å", "the_host_cells_atoms_by_number_of_bonds_in_r2scan": {"Ga": {"4": 6, "5": 8, "6": 1}, "In": {"5": 10, "6": 5}, "O": {"3": 24, "4": 36}, "Zn": {"4": 9, "5": 6}}, "structure_before_relaxing_made_from_the_r2scan_host": {"lattice_angstrom": [[10.762, 0.066, 0.097], [0.063, 10.805, 0.177], [0.095, 0.18, 10.939]], "positions_angstrom": {"Ga1": [2.59, 1.94, 9.95], "Ga2": [9.46, 5.18, 1.3], "Ga3": [8.39, 5.13, 3.94], "Ga4": [1.26, 4.55, 8.1], "Ga5": [6.29, 9.72, 11.12], "Ga6": [4.01, 0.73, 1.12], "Ga7": [6.74, 2.55, 2.58], "Ga8": [10.68, 6.8, 5.81], "Ga9": [8.2, 8.57, 4.91], "Ga10": [0.87, 7.82, 10.65], "Ga11": [3.27, 10.95, 4.59], "Ga12": [10.82, 9.31, 8.26], "Ga13": [5.03, 8.96, 6.16], "Ga14": [10.84, 10.17, 5.41], "Ga15": [7.65, 3.0, 7.92], "In16": [9.28, 6.02, 9.02], "In17": [0.11, 2.49, 3.29], "In18": [4.53, 4.32, 8.61], "In19": [1.58, 4.73, 0.12], "In20": [3.79, 6.86, 1.08], "In21": [5.02, 1.25, 7.4], "In22": [2.47, 7.81, 7.76], "In23": [7.12, 6.26, 6.6], "In24": [5.58, 7.35, 9.18], "In25": [9.94, 1.98, 0.24], "In26": [10.5, 1.49, 8.12], "In27": [7.66, 9.73, 8.04], "In28": [9.11, 10.71, 2.88], "In29": [1.54, -0.77, 1.87], "O30": [0.79, 1.58, 9.8], "O31": [6.65, 2.2, 6.33], "O32": [8.01, 4.81, 7.81], "O33": [10.56, 5.55, 7.14], "O34": [3.7, 5.92, 4.23], "O35": [1.93, 3.27, 3.97], "O36": [2.5, 5.78, 7.56], "O37": [8.74, 2.41, 9.47], "O38": [5.19, 3.3, 3.35], "O39": [0.21, 6.23, 1.0], "O40": [3.24, 0.99, 2.78], "O41": [0.17, 4.73, 9.59], "O42": [0.91, 6.65, 4.17], "O43": [9.47, 10.35, 9.03], "O44": [1.7, 10.01, 4.28], "O45": [2.45, 6.85, 10.43], "O46": [6.78, 5.02, 4.88], "O47": [5.78, 6.3, 1.88], "O48": [5.98, 2.78, 8.81], "O49": [10.55, 3.63, 1.44], "O50": [3.52, 1.16, 5.84], "O51": [9.92, 0.97, 4.46], "O52": [4.34, 8.73, 8.19], "O53": [4.11, 3.74, 6.53], "O54": [4.89, 8.53, 10.82], "O55": [5.25, 6.01, 7.52], "O56": [10.02, 9.07, 4.0], "O57": [6.51, 7.97, 5.59], "O58": [0.98, 3.03, 7.03], "O59": [4.65, 9.75, 4.46], "O60": [8.87, 6.41, 2.65], "O61": [7.66, 8.47, 0.38], "O62": [3.41, 2.37, 0.53], "O63": [7.3, 1.08, 3.52], "O64": [8.87, 6.82, 5.34], "O65": [8.54, 0.46, 0.73], "O66": [9.07, 2.29, 6.86], "O67": [7.85, 4.05, 2.41], "O68": [2.81, 10.54, 0.41], "O69": [7.53, 7.61, 8.38], "O70": [5.66, 10.69, 1.51], "O71": [9.84, 4.11, 4.41], "O72": [6.04, 10.35, 6.89], "O73": [6.3, 2.59, 0.79], "O74": [10.92, 0.94, 1.97], "O75": [0.5, 8.24, 6.59], "O76": [1.64, 9.1, 9.21], "O77": [10.29, 7.79, 9.43], "O78": [2.63, 3.78, 9.35], "O79": [3.59, 0.92, 8.82], "O80": [8.37, 5.52, 10.86], "O81": [0.57, 10.71, 7.01], "O82": [2.87, 4.91, 1.76], "O83": [3.44, 7.96, 5.93], "O84": [5.09, 5.59, 10.27], "O85": [6.61, 10.75, 9.64], "O86": [8.71, 9.92, 6.14], "O87": [10.83, 8.96, 1.07], "O88": [7.55, 9.1, 3.23], "O89": [2.63, 8.15, 2.28], "Zn90": [9.31, 9.74, 10.92], "Zn91": [3.38, 3.04, 2.48], "Zn92": [2.5, 2.79, 5.85], "Zn93": [7.36, 7.53, 2.01], "Zn94": [2.01, 5.19, 3.55], "Zn95": [7.1, 1.61, 10.35], "Zn96": [2.75, 7.88, 4.16], "Zn97": [6.07, 10.35, 3.41], "Zn98": [5.56, 3.35, 5.28], "Zn99": [5.35, 5.39, 3.52], "Zn100": [10.04, 3.86, 6.28], "Zn101": [10.63, 7.55, 2.73], "Zn102": [8.13, 1.13, 5.47], "Zn103": [3.49, 9.87, 9.66], "Zn104": [3.84, 5.79, 6.11], "La105": [6.45, 4.66, 0.59]}}, "gap_in_hse06_ev": 2.61, "gap_in_r2scan_ev": 1.39, "levels": [{"charges": "+1/0", "above_valence_edge_in_hse06_ev": 0.54, "below_conduction_edge_in_hse06_ev": 2.07, "above_valence_edge_in_r2scan_ev": 0.08, "notes_on_hse06": ["Here a carrier lies mainly on the film's atoms beyond the defect's first neighbours at charge +1, in a trap that the film has anyway or that the defect made."]}, {"charges": "0/−1", "above_valence_edge_in_hse06_ev": null, "below_conduction_edge_in_hse06_ev": null, "notes_on_hse06": ["Here there is no value, as a carrier is spread over the cell at charge −1."]}], "states_in_hse06": [{"charge": "+1", "unpaired_electrons": 1, "carriers": "some trapped elsewhere in the film", "lowest_of_the_charges_tried_at_fermi_levels": "below 0.54 eV", "formation_energy_in_r2scan_ev": -5.14, "correction_included_in_hse06_ev": 0.23, "bonds_of_the_added_La": "O at 2.28, O at 2.28, O at 2.45, O at 2.57, O at 2.67, O at 2.71, O at 2.74 Å", "atoms_with_most_spin": [{"atom": "O83", "spin": 0.51, "from_the_added_atom_angstrom": 7.0, "bonds": "Zn at 1.95, Zn at 2.01, Ga at 2.05, In at 2.29 Å"}, {"atom": "O34", "spin": 0.3, "from_the_added_atom_angstrom": 5.2, "bonds": "Zn at 1.90, Zn at 1.93, Zn at 2.01, Zn at 2.21 Å"}], "other_minima": [{"uncorrected_energy_over_this_in_hse06_ev": 0.73, "unpaired_electrons": 1, "carriers": "on or beside the defect"}], "unpaired_electrons_tried_in_either_method": [1], "starts": {"HSE06": 3, "r²SCAN": 16}, "largest_force_ev_per_angstrom": 0.021, "relaxed_positions_of_atoms_that_moved_over_0.15_angstrom": {"Ga2": [9.6, 5.27, 1.17], "Ga3": [8.29, 4.8, 3.73], "Ga5": [6.24, 9.54, 11.12], "Ga6": [4.24, 0.87, 1.11], "Ga7": [6.55, 2.31, 2.73], "Ga15": [7.57, 3.02, 8.12], "In18": [4.33, 4.4, 8.49], "In22": [2.44, 7.64, 7.92], "In24": [5.58, 7.31, 9.02], "In26": [10.72, 1.4, 8.02], "In29": [1.63, -0.65, 1.78], "O36": [2.56, 5.65, 7.59], "O37": [8.32, 2.76, 9.96], "O48": [5.85, 2.98, 8.9], "O52": [4.26, 8.68, 7.98], "O54": [4.81, 8.51, 10.57], "O55": [5.31, 5.98, 7.39], "O60": [8.85, 6.2, 2.65], "O63": [7.2, 0.88, 3.64], "O64": [8.93, 6.93, 5.47], "O66": [9.02, 2.19, 7.2], "O67": [7.74, 3.66, 2.33], "O68": [2.89, 10.76, 0.35], "O70": [5.43, 10.22, 1.59], "O71": [9.69, 3.97, 4.51], "O73": [5.91, 1.94, 1.03], "O75": [0.65, 8.07, 6.78], "O81": [0.65, 10.6, 6.94], "O83": [3.44, 7.73, 5.87], "O84": [4.95, 5.66, 10.12], "Zn95": [7.19, 1.3, 10.59], "Zn96": [2.73, 8.02, 4.08], "Zn97": [6.04, 10.05, 3.41], "Zn100": [9.82, 3.84, 6.42], "La105": [6.44, 4.18, 0.18]}}, {"charge": "0", "unpaired_electrons": 0, "lowest_of_the_charges_tried_at_fermi_levels": "above 0.54 eV", "formation_energy_in_r2scan_ev": -5.07, "bonds_of_the_added_La": "O at 2.27, O at 2.28, O at 2.44, O at 2.58, O at 2.67, O at 2.70, O at 2.71 Å", "unpaired_electrons_tried_in_either_method": [0], "starts": {"HSE06": 1, "r²SCAN": 7}, "largest_force_ev_per_angstrom": 0.028, "relaxed_positions_of_atoms_that_moved_over_0.15_angstrom": {"Ga2": [9.59, 5.26, 1.18], "Ga3": [8.28, 4.78, 3.74], "Ga5": [6.28, 9.5, 11.16], "Ga6": [4.26, 0.84, 1.1], "Ga7": [6.57, 2.28, 2.73], "Ga15": [7.56, 3.01, 8.12], "In18": [4.32, 4.41, 8.48], "In26": [10.73, 1.43, 8.03], "In29": [1.66, -0.66, 1.81], "O37": [8.33, 2.73, 9.96], "O48": [5.85, 2.97, 8.9], "O54": [4.85, 8.45, 10.68], "O60": [8.85, 6.17, 2.66], "O63": [7.25, 0.86, 3.65], "O66": [9.02, 2.19, 7.21], "O67": [7.75, 3.63, 2.35], "O68": [2.91, 10.72, 0.35], "O70": [5.46, 10.22, 1.61], "O71": [9.67, 3.93, 4.54], "O73": [5.95, 1.91, 1.03], "O84": [4.96, 5.62, 10.12], "O85": [6.61, 10.62, 9.72], "O88": [7.64, 8.95, 3.24], "Zn93": [7.39, 7.34, 2.0], "Zn95": [7.21, 1.26, 10.6], "Zn97": [6.08, 10.05, 3.42], "Zn99": [5.32, 5.31, 3.39], "Zn100": [9.8, 3.87, 6.44], "La105": [6.43, 4.15, 0.19]}}, {"charge": "−1", "unpaired_electrons": 1, "carriers": "some spread over the cell", "bonds_of_the_added_La": "O at 2.27, O at 2.28, O at 2.44, O at 2.58, O at 2.67, O at 2.69, O at 2.71 Å", "atoms_with_most_spin": [{"atom": "In25", "spin": 0.03, "from_the_added_atom_angstrom": 4.1, "bonds": "O at 2.05, O at 2.13, O at 2.14, O at 2.20, O at 2.24 Å"}], "unpaired_electrons_tried_in_either_method": [1], "starts": {"HSE06": 2, "r²SCAN": 8}, "largest_force_ev_per_angstrom": 0.021, "relaxed_positions_of_atoms_that_moved_over_0.15_angstrom": {"Ga2": [9.58, 5.26, 1.18], "Ga3": [8.28, 4.79, 3.75], "Ga5": [6.27, 9.5, 11.15], "Ga6": [4.27, 0.84, 1.1], "Ga7": [6.58, 2.29, 2.74], "Ga15": [7.56, 3.01, 8.12], "In18": [4.31, 4.42, 8.47], "In26": [10.74, 1.43, 8.03], "In29": [1.66, -0.67, 1.8], "O37": [8.32, 2.74, 9.96], "O48": [5.84, 2.98, 8.89], "O54": [4.85, 8.46, 10.68], "O60": [8.86, 6.18, 2.66], "O63": [7.25, 0.87, 3.65], "O66": [9.02, 2.19, 7.21], "O67": [7.75, 3.65, 2.34], "O68": [2.92, 10.72, 0.35], "O70": [5.47, 10.22, 1.61], "O71": [9.67, 3.94, 4.54], "O73": [5.96, 1.92, 1.03], "O84": [4.96, 5.62, 10.12], "O88": [7.64, 8.95, 3.24], "Zn93": [7.39, 7.35, 2.0], "Zn95": [7.22, 1.26, 10.59], "Zn97": [6.09, 10.06, 3.43], "Zn99": [5.31, 5.32, 3.38], "Zn100": [9.79, 3.87, 6.44], "La105": [6.43, 4.15, 0.19]}}]}